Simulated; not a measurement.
{"formula": "TiRuCl6", "space_group": "P31m", "property": "refractive index and optical absorption", "method": {"name": "r²SCAN+U+rVV10 by independent particles, moved to HSE06's gap, without excitons, local fields, phonons or spin–orbit coupling", "program": "dft", "known_error": "In our tests on 54 crystals with direct gaps over 1.2 eV, it missed the refractive index measured below the gap by 3% on average, while Abbe numbers were about a quarter too high, and absorption near the edge was often only half the measured."}, "notes": ["Local fields would lower the index and the absorption most for light polarised perpendicular to its chains.", "The onsets share the error of HSE06's gap. In our tests on 13 compounds of Ru, Rh or Os without moments, to which it gave under 2.3 eV, HSE06's gap was always wider than the measured one, by 0.35 eV on average.", "The remaining notes are on the crystal's structure and ground state.", "In our tests on five chlorides and bromides, the gap in r²SCAN with a U was up to 1.5 eV too narrow."], "structure": {"cell": {"a": 6.127, "c": 5.709}, "sites": [["Ti", "1a", 0, 0, 0], ["Ru", "1a", 0, 0, 0.4616], ["Cl", "3c", 0.3005, 0, 0.7244], ["Cl", "3c", 0.6814, 0, 0.2237]], "relaxed_in": "r²SCAN+U+rVV10 (U = 1.4 eV on Ti)", "starting_structure": "a guess, made by putting other elements into another crystal's structure, and relaxing or resizing it with learned potentials"}, "values": {"refractive_index_at_long_wavelengths": 2.21, "electronic_permittivity": 4.9, "refractive_index_at_589_nm": 2.47, "refractive_index_at_589_nm_by_polarisation": {"across c": 2.15, "along c": 3.0}, "birefringence_at_long_wavelengths": 0.513, "birefringence_at_589_nm": 0.849, "abbe_number": null, "onset_of_direct_absorption_at_1_per_μm_eV": 2.35, "onset_above_band_gap_eV": 0.1, "onset_of_direct_absorption_at_10_per_μm_eV": 2.44, "direct_absorption_at_589_nm_per_μm": 0, "efficiency_of_an_ideal_solar_cell_0.5_μm_thick_by_direct_absorption_percent": 12.3}, "ground_state": {"method": "r²SCAN+U+rVV10", "program": "dft", "energy_above_hull_meV_per_atom": 0, "magnetic_order": "none"}, "notes_on_the_results": {"notes": ["Every transition is moved up by 1.04 eV, which makes the least direct gap 2.31 eV, as in HSE06. The band gap in HSE06 is 2.24 eV, and without phonons nothing is absorbed between the two.", "The transition across r²SCAN+U+rVV10's least direct gap, at M, is forbidden or nearly so: its Kane energy 2|p|²/m is under 0.01 eV. No transition at that point up to 3.0 eV higher has a mean Kane energy of 1 eV.", "The polarisations' onsets lie close together: their spread, from where one reaches 1 per μm to where all do, is 0.02 eV.", "Up to 9 eV, the mean ε₂, smoothed by 0.1 eV, has 6 peaks, of which the lowest in energy and the most prominent are 2.5 at 2.5 eV, 5.4 at 3.2 eV, 5.3 at 5.7 eV and 5.4 at 7.0 eV.", "The mean index doesn't rise from 656 nm to 486, where it is 2.38 and 1.80, so it has no Abbe number.", "Sunlight (AM1.5G) offers 9.9 mA/cm² above the band gap of 2.24 eV, of which a film 500 nm thick on a mirror, with no reflection at its front, absorbs 6.9 by direct transitions. With only the radiative loss of a perfect absorber with that gap, a film's efficiency would be 12.3%."]}, "run_times": {"this_property": ["HSE06 single point with band energies (8 atoms, 96 k-points, bands at 2 k-points): 44 s on 16 vCPUs (Intel Xeon).", "r²SCAN+U+rVV10 single point with independent-particle optics (8 atoms, 252 k-points, 80 bands, k·p interpolation between the k-points): 49 s on 4 vCPUs (Intel Xeon).", "r²SCAN+U+rVV10 single point with independent-particle optics (8 atoms, 252 k-points, 1 k-point for the optics, 23 empty bands): 41 s on 4 vCPUs (Intel Xeon).", "Together these used 18 vCPU-minutes."]}}